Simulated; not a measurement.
{"formula": "AcCuIrO5", "space_group": "P-1", "property": "refractive index and optical absorption", "method": {"name": "r²SCAN by independent particles, moved to HSE06's gap, without excitons, local fields, phonons or spin–orbit coupling", "program": "dft", "known_error": "We have no test on magnets, and in our tests on 54 other crystals with direct gaps over 1.2 eV, it missed the refractive index measured below the gap by 3% on average."}, "notes": ["Spin–orbit coupling, which is left out, may change the gap and this spectrum.", "The onsets share the error of HSE06's gap. In our tests on 44 magnetic insulators of 3d metals, HSE06 missed the measured gap, mostly an edge of absorption, by 0.7 eV on average, and was usually too wide.", "The remaining notes are on the crystal's structure and ground state.", "r²SCAN binds monovalent Cu in oxides too weakly against divalent Cu and the metal, by about 0.1 eV for each Cu atom in our test against measurement. So it makes Cu₂O unstable against CuO and Cu, though the real one is stable.", "The magnetic orders were compared without spin–orbit coupling, which is strong on Ir, and can change which is lowest.", "r²SCAN can choose the wrong magnetic order, or give one to a crystal that really has none."], "caution": "Some of these results are doubtful; see the notes after them.", "structure": {"cell": {"a": 5.35, "b": 5.89, "c": 7.047, "alpha": 98.02, "beta": 93.28, "gamma": 112.28}, "sites": [["Cu", "2i", 0.42, 0.8131, 0.3075], ["Ac", "2i", 0.3152, 0.6246, 0.7794], ["Ir", "1a", 0, 0, 0], ["Ir", "1b", 0, 0, 0.5], ["O", "2i", 0.0954, 0.7223, 0.4238], ["O", "2i", 0.1823, 0.0214, 0.7601], ["O", "2i", 0.219, 0.3528, 0.0777], ["O", "2i", 0.2953, 0.9096, 0.096], ["O", "2i", 0.3787, 0.2414, 0.4891]], "relaxed_in": "r²SCAN", "starting_structure": "a calculated one from the Alexandria database"}, "values": {"refractive_index_at_long_wavelengths": 2.93, "electronic_permittivity": 8.57, "refractive_index_at_589_nm": 3.05, "refractive_index_at_589_nm_by_polarisation": {"at 27° from a": 2.46, "nearly perpendicular to the ac plane": 3.16, "at 31° from c": 3.7}, "birefringence_at_long_wavelengths": 0.626, "birefringence_at_589_nm": 1.24, "abbe_number": null, "onset_of_direct_absorption_at_1_per_μm_eV": 1.5, "onset_above_band_gap_eV": 0.01, "onset_of_direct_absorption_at_10_per_μm_eV": 1.53, "direct_absorption_at_589_nm_per_μm": 21, "efficiency_of_an_ideal_solar_cell_0.5_μm_thick_by_direct_absorption_percent": 31.7}, "ground_state": {"method": "r²SCAN", "program": "dft", "energy_above_hull_meV_per_atom": 17, "magnetic_order": "antiferromagnetic"}, "notes_on_the_results": {"notes": ["Every transition is moved up by 1.18 eV, which makes the least direct gap 1.50 eV, as in HSE06. That is also its band gap, to within 0.02 eV.", "The transition across r²SCAN's least direct gap is weak: its Kane energy 2|p|²/m is 0.09 eV, as a mean over polarisations. No transition at that point up to 3.0 eV higher has a mean Kane energy of 1 eV. But absorption is strong just above that gap, so the transition across the least direct gap doesn't describe the edge.", "The polarisations' onsets lie close together: their spread, from where one reaches 1 per μm to where all do, is 0.07 eV.", "Up to 9 eV, the mean ε₂, smoothed by 0.1 eV, has peaks of 8.3 at 2.4 eV and 3.9 at 6.3 eV.", "Light of 589 nm lies above the direct gap, so the index there is the real part of a complex one, which we haven't tested and which can change fast with the wavelength. The mean index doesn't rise from 656 nm to 486, where it is 3.19 and 2.43, so it has no Abbe number.", "Sunlight (AM1.5G) offers 29.4 mA/cm² above the band gap of 1.49 eV, of which a film 500 nm thick on a mirror, with no reflection at its front, absorbs 28.9. With only the radiative loss of a perfect absorber with that gap, a film's efficiency would be 31.7%. That is as uncertain as the absorption near the edge.", "The shift exceeds the gap that it corrects, so the strength of the absorption near the edge is uncertain. Where that absorption is strong, the index is uncertain too, even at long wavelengths. In a magnet one shift for all transitions is crude, and those within an ion's own shell, which colour many such crystals, are missing. If p, d or f levels of Ir form a band edge, spin–orbit coupling mixes them, which can brighten a weak or forbidden transition, though not one that parity forbids.", "HSE06 can hold up moments and open a false gap in a compound of a 4d or 5d metal that is really a metal, as many ruthenates and molybdates are.", "The remaining notes are on the crystal's structure and ground state.", "The crystal's relaxation began in space group C2/c with 16 atoms in the primitive cell, and didn't keep that symmetry.", "Against the structure on which the magnetic orders were first compared, the lowest one's relaxation strains the crystal by up to 5.8% and shifts atoms by up to 0.77 Å.", "The ground state's band edges weren't searched for again with spin–orbit coupling, so its gap with that may be too wide.", "Without a U, the gap in r²SCAN of a compound with moments on an open d shell can be several times too narrow."]}, "run_times": {"this_property": ["HSE06 single point with band energies (32 atoms, 12 k-points, bands at 3 k-points, spin-polarised): 87 s on 32 vCPUs (Intel Xeon).", "r²SCAN single point with independent-particle optics, 2 runs (32 atoms, 96 k-points, spin-polarised): 2.9 min (1 k-point for the optics, 105 empty bands) and 2.2 h (158 empty bands, k·p interpolation between the k-points) on 16 vCPUs (Intel Xeon).", "Together these used 37 vCPU-hours."]}}